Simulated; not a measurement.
{"formula": "Na2CrCl4", "space_group": "P2_1/c", "property": "altermagnetism and spin splitting", "method": {"name": "r²SCAN+U (U = 1 eV on Cr)", "program": "dft", "known_error": "Its classing of a given order agreed with a second analysis for all 137 antiferromagnets in our tests, so it is as sure as the calculated order and structure."}, "notes": ["The remaining notes are on the crystal's structure and ground state.", "In our tests on five chlorides and bromides, the gap in r²SCAN with a U was up to 1.5 eV too narrow.", "r²SCAN+U can choose the wrong magnetic order, or give one to a crystal that really has none."], "values": {"is_altermagnet": false, "largest_spin_moment_within_a_sphere_μB": 3.46, "best_other_order_less_best_altermagnet_meV_per_magnetic_atom": -2.2}, "structure": {"cell": {"a": 3.948, "b": 11.529, "c": 6.939, "beta": 92.33}, "sites": [["Na", "4e", 0.4845, 0.1816, 0.5941], ["Cr", "2a", 0, 0, 0], ["Cl", "4e", 0.0106, 0.6963, 0.6158], ["Cl", "4e", 0.44, 0.0473, 0.2421]], "relaxed_in": "r²SCAN+U (U = 1 eV on Cr)", "starting_structure": "a measured one from the Crystallography Open Database"}, "ground_state": {"method": "r²SCAN+U", "program": "dft", "energy_above_hull_meV_per_atom": 4, "magnetic_order": "antiferromagnetic"}, "notes_on_the_results": {"notes": ["In the calculated order, spins are opposed in all of the Cr–Cr pairs at 3.95 Å. The real crystal's pattern can be another.", "It isn't an altermagnet, since a translation takes one spin's atoms to the other's, which makes the two spins' bands the same at every k-point. Of the orders that were searched, the best altermagnet lies 2.2 meV per Cr higher. That compares the best order of each sort on the structure and k-points of the search's rougher runs, and so leaves out what each gains by relaxing."]}}